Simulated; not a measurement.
{"step": "HCHO* → CH2* + O*", "covered_by": "CH2CHCHCH2*, 2 in the cell, or 2.0 a nm²", "face": "Ru(0001)", "about": "Part of a network of reactions for the thermal atomic layer deposition of Ru on itself. The slab was cut from the crystal at rev-vdW-DF2's lattice (a = 2.711, c = 4.276 Å), and is 6.4 Å thick, with its lowest 50% of atoms held. In rev-vdW-DF2's tests of this slab with Cl, CO and an adatom, a finer k-mesh than the energies' moved an energy of adsorption by up to 0.01 eV (0.5%), a wider cell (where the site was the same) by 0.01 eV (0.6%), and more held layers by 0.07 eV (3.3%), where the percentages are of those energies' mean size.", "method": "Plane-wave PAW DFT in our DFT code. rev-vdW-DF2 made the structures and vibrations, from starts that learned potentials proposed, and r²SCAN+rVV10, optB88-vdW and RPBE are single points on those structures. optB88-vdW is close kin to rev-vdW-DF2, so their agreement shows little. RPBE has no dispersion, so it binds large fragments too weakly, to the slab and to each other. A star marks what is adsorbed. Energies are electronic, with no zero-point energy unless they say so. PET-MAD ran with D3 dispersion. The slab is Ru64, with its lowest 32 atoms held, in a cell of 1.02 nm² by 22.5 Å, with a dipole correction. Its k-mesh is 2×2 shifted for structures and 3×3 shifted for energies, which are extrapolated from a Gaussian smearing of 0.2 eV. Each energy had a search for lower electronic states. rev-vdW-DF2's also tested for a magnet, and the other methods have spin only where it found one. In a bond or a structure the slab's atoms are marked (s) and the layer's (l), and z is from the slab's highest atom under the layer alone. Atoms count as bonded within 1.22 times the sum of their covalent radii plus 0.1 Å, and hollows of different stacking aren't told apart. Wavenumbers are with the slab held still, so by the reduced mass the stretch of a bond to one of its atoms is too low, by up to about half where that atom is much the lighter. The layer is held still too, so the stretch of a heavy atom's bond to one of its light atoms can be several times too low. The layer's copies are spectators, and whatever the equation names is added to them. Every structure has that same count, which stay whole on the slab but are arranged anew, and its energy is taken against the layer alone, as its own search arranged it, which needn't be the lowest way. What is added can squeeze the spectators into the rest of a small cell, which can cost more than on a wide face at this coverage. Only a metal atom that is added, bare or in a complex, may bond to spectators, and not if one of its ligands is their like. Any other bond to one counts as another species, and so as another step. Whether such a layer would form, or last at a process's temperature, isn't tested here. Each reactant and product is at its lowest found, in a cell of its own with the whole layer.", "the_layer_alone_in_rev-vdW-DF2": {"copies_by_their_bonds": {"C to 1 Ru (×2); C to 2 Ru; C to 3 Ru": 2}}, "search": "The learned potential PET-MAD began 18 scans and 40 guesses with the bonds half made, tried tops in 112 further arrangements of the spectators, and refined the lowest. DFT tried 3 of its lowest paths, and a lower one may exist. Moves between sites, of the spectators too, are taken to be faster than the step.", "known_errors": ["Against 15 barriers of small molecules on Ru, Rh, Ir and NiAl, derived from measurements (three are those of functionals that match molecular beams, one of them RPBE), the mean absolute error was 0.41 eV (46% of the mean size) in rev-vdW-DF2, 0.50 (55%) in r²SCAN+rVV10, 0.35 (39%) in optB88-vdW and 0.16 (18%) in RPBE. On average rev-vdW-DF2 put the 7 from the gas 0.56 eV (77%) too low, the 5 splittings on the surface 0.29 eV (31%) too low and the 3 recombinations 0.28 eV (22%) too high. In rev-vdW-DF2, 29 differences between them of over 0.2 eV (0.87 on average) were 58% off, and 86% had the right sign. So rev-vdW-DF2 missed our pass mark (0.2 eV and 25%, with differences under 50% off and 85% right in sign). RPBE met it. Trends between faces are barely tested. No measured case had a halogen, a precursor or a large ligand, or was on Mo or a silicide.", "That check is of clean faces. Among spectators only two values were checked, water's binding among O on Ru and CO's barrier to burning among O on Rh (with 0.44 of a layer, against the measured 0.5), and the mean absolute error was 0.18 eV (20% of the mean size) in rev-vdW-DF2, 0.33 (37%) in r²SCAN+rVV10, 0.18 (21%) in optB88-vdW and 0.27 (30%) in RPBE. These are too few for a pass.", "A lower arrangement may exist. A fragment that is no step's reactant has seldom had such a start.", "Of 161 random states and tops on covered faces, a search twice as long from another seed found one lower by over 0.1 eV for 29 (18%), by 1.12 eV at most, and only a higher one for 25. It found one for 1 of the 2 that had none.", "In 14 random cases with no spin in the narrower cells, VASP's r²SCAN+rVV10 gave the saddles' heights over their two ends within 0.008 eV of this program's on average (1.0% of their mean size), and 0.04 eV at worst."], "outcome": "The top is a saddle that was converged on DFT's forces, with a negative curvature along its mode. DFT relaxations from its two sides gave the structures before and after it. Those could stop at 0.05 eV/Å, so either may be a shelf and no true minimum.", "top_above_the_reactants_eV": {"covered": {"rev-vdW-DF2": 0.96, "r²SCAN+rVV10": 1.02, "optB88-vdW": 0.91, "RPBE": 0.93, "range": "0.11 eV, 12% of their mean size (0.11 eV without RPBE)"}, "clean": {"rev-vdW-DF2": 0.83, "r²SCAN+rVV10": 0.89, "optB88-vdW": 0.82, "RPBE": 0.85}}, "top_above_the_free_molecule_eV": {"covered": {"rev-vdW-DF2": -0.54, "r²SCAN+rVV10": -0.69, "optB88-vdW": -0.56, "RPBE": 0.36, "range": "1.05 eV, 195% of their mean size (0.15 eV without RPBE)", "signs": "differ, but only by RPBE's"}, "clean": {"rev-vdW-DF2": -0.56, "r²SCAN+rVV10": -0.72, "optB88-vdW": -0.54, "RPBE": 0.26}}, "top_above_the_products_eV": {"covered": {"rev-vdW-DF2": 1.86, "r²SCAN+rVV10": 2.01, "optB88-vdW": 1.79, "RPBE": 1.76, "range": "0.25 eV, 13% of their mean size (0.22 eV without RPBE)"}, "clean": {"rev-vdW-DF2": 2.01, "r²SCAN+rVV10": 2.24, "optB88-vdW": 1.9, "RPBE": 1.87}}, "reaction_energy_eV": {"covered": {"rev-vdW-DF2": -0.91, "r²SCAN+rVV10": -0.99, "optB88-vdW": -0.88, "RPBE": -0.82, "range": "0.17 eV, 19% of their mean size (0.11 eV without RPBE)", "signs": "agree"}, "clean": {"rev-vdW-DF2": -1.17, "r²SCAN+rVV10": -1.35, "optB88-vdW": -1.08, "RPBE": -1.02}}, "rise_of_the_top_from_the_clean_face_eV": {"rev-vdW-DF2": 0.02, "r²SCAN+rVV10": 0.03, "optB88-vdW": -0.02, "RPBE": 0.11, "range": "0.13 eV, of values near zero (0.05 eV without RPBE)", "signs": "too near zero to tell"}, "rates": {"about": "By transition-state theory, at kT/h over the highest in free energy of the top and the two sides, with no tunnelling, diffusion or count of equivalent paths. Where two fragments meet, a constant is per site, and is to be multiplied by both coverages. The adsorbate's atoms vibrate harmonically on a rigid slab, with imaginary modes and those under 50 cm⁻¹ raised to that, which understates the entropy of what is loosely bound. They leave out the layer's own vibrations and the entropy of its arrangements.", "°C": [200, 300, 400], "forward": {"rev-vdW-DF2_zero_point_change_to_the_top_eV": -0.02, "rev-vdW-DF2_prefactor_over_the_top_at_300_°C_per_s": "1.3e+13", "log10_rate_constant_per_s": {"rev-vdW-DF2": [3.1, 4.9, 6.2], "r²SCAN+rVV10": [2.4, 4.3, 5.7], "optB88-vdW": [3.5, 5.3, 6.5], "RPBE": [3.3, 5.1, 6.3], "range": [1.1, 1.0, 0.8], "range_without_RPBE": [1.1, 1.0, 0.8]}}, "backward": {"rev-vdW-DF2_zero_point_change_to_the_top_eV": 0.04, "rev-vdW-DF2_prefactor_over_the_top_at_300_°C_per_s": "2.0e+13", "log10_rate_constant_per_s": {"rev-vdW-DF2": [-7.0, -3.4, -0.9], "r²SCAN+rVV10": [-8.5, -4.7, -2.0], "optB88-vdW": [-6.2, -2.8, -0.4], "RPBE": [-5.9, -2.5, -0.1], "range": [2.6, 2.2, 1.9], "range_without_RPBE": [2.3, 1.9, 1.6]}}, "from_the_gas": {"about": "Of an ideal gas that is trapped at every collision, and then either leaves or takes this step, on 15 sites a nm². It assumes a free way to where the path begins, which may be a ready hole in the layer, so the real chance may be orders of magnitude lower.", "collisions_per_site_and_s_at_10_Pa": [15000.0, 13000.0, 12000.0], "log10_chance_per_collision_if_the_way_in_is_free": {"rev-vdW-DF2": [0.0, -0.1, -0.2], "r²SCAN+rVV10": [0.0, 0.0, 0.0], "optB88-vdW": [0.0, 0.0, -0.2], "RPBE": [-8.0, -7.2, -6.6], "range": [8.0, 7.2, 6.6], "range_without_RPBE": [0.0, 0.1, 0.2]}}}, "in_rev-vdW-DF2": {"apart": {"HCHO*": "C to 2 Ru; H to 1 Ru; O to 1 Ru", "CH2*": "C to 3 Ru; H to 1 Ru", "O*": "O to 3 Ru"}, "along_the_path": {"before": {"eV_against_the_top_on_the_structures_mesh": -0.75, "parting_C1–O4_Å": 1.42, "bonded": "C to 1 Ru; O to 2 Ru"}, "top": {"eV_against_the_top_on_the_structures_mesh": 0.0, "parting_C1–O4_Å": 1.95, "bonded": "C to 1 Ru; O to 2 Ru"}, "after": {"eV_against_the_top_on_the_structures_mesh": -1.8, "parting_C1–O4_Å": 2.83, "bonded": "C to 3 Ru; H to 1 Ru; O to 3 Ru"}}, "at_the_top": {"bonds_to_the_slab_Å": {"C1–Ru(s)": [2.01], "O4–Ru(s)": [2.06, 2.08]}, "own_bonds_Å": {"C1–H2": 1.1, "C1–H3": 1.1}, "bader_charge_e": -0.92, "bader_charges_e": {"C1": -0.14, "H2": 0.03, "H3": 0.04, "O4": -0.85}, "work_function_eV": {"the_layer_alone": 3.98, "with_it": 3.96}, "wavenumbers_cm-1": "482i 136 165 277 453 524 635 689 953 1323 2951 3031", "to_the_nearest_spectators_Å": ["O4–H(l) 2.64", "O4–H(l) 2.70"], "structure_Å": "C1 0.00 0.00 1.89; H2 0.41 -0.80 2.52; H3 -0.51 0.77 2.49; O4 -1.64 -0.98 1.47; Ru(s) 0.75 0.40 0.07; Ru(s) -0.60 -1.90 -0.06; Ru(s) -1.94 0.41 -0.04; H(l) -3.89 -0.17 2.56; H(l) -1.95 -3.42 2.59"}}, "doubts": ["The barrier to getting through the layer from the gas has no estimate here, and may be what limits this step."], "run_times": ["a search for a fragment's layers with the learned potential PET-MAD (124 atoms): 1,649 s on 16 vCPUs (AMD EPYC).", "anneals by molecular dynamics, and relaxations with a learned potential, and not DFT (84 atoms): 85 s on one shared H100.", "relaxations with a learned potential, and not DFT (84 atoms): 1 s on one shared H100.", "rev-vdW-DF2 relaxation of a slab in our DFT code, 4 runs (84 atoms): 66 to 121 s each on 16 vCPUs (AMD EPYC).", "rev-vdW-DF2 single point on a slab in our DFT code, with a search for lower electronic states, 4 runs (84 to 88 atoms): 41 to 842 s each on 16 vCPUs (AMD EPYC, Intel Xeon).", "a search for a fragment's poses with the learned potential PET-MAD (68 atoms): 86 s on 16 vCPUs (AMD EPYC).", "a search for a step's saddles with the learned potential PET-MAD, 2 runs (68 to 88 atoms): 395 to 753 s each on 16 vCPUs (AMD EPYC, Intel Xeon).", "a search for a fragment's poses among spectators with the learned potential PET-MAD (88 atoms): 223 s on 16 vCPUs (AMD EPYC).", "rev-vdW-DF2 search for a saddle and its ends in our DFT code, with the learned potential PET-MAD choosing the steps (88 atoms): 938 s on 16 vCPUs (Intel Xeon).", "r²SCAN+rVV10 single point on a slab in our DFT code, with a search for lower electronic states, 2 runs (84 to 88 atoms): 284 to 370 s each on 16 vCPUs (Intel Xeon).", "optB88-vdW single point on a slab in our DFT code, with a search for lower electronic states, 2 runs (84 to 88 atoms): 76 to 156 s each on 16 vCPUs (AMD EPYC, Intel Xeon).", "RPBE single point on a slab in our DFT code, with a search for lower electronic states, 2 runs (84 to 88 atoms): 57 to 71 s each on 16 vCPUs (Intel Xeon).", "rev-vdW-DF2 force constants of an adsorbate by finite differences in our DFT code (88 atoms): 450 s on 16 vCPUs (Intel Xeon)."]}